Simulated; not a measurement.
{"formula": "Mg5Ag3In", "space_group": "P6_3/mcm", "property": "orbital make-up of the electronic states", "method": {"name": "r²SCAN, with Löwdin's projections of the states", "program": "our DFT code", "known_error": "In our tests on 61 crystals, our DFT code and VASP agreed within 0.05 eV on a centre and 1 point on a share nine times in ten, but another choice of orbitals often changes a share by 10 to 60% of itself, and typically moves a centre by 0.1 eV, or by 0.3 for an early metal's d and 0.7 for a metal's p."}, "notes": ["Our DFT code projects the states on free atoms' orbitals, made orthogonal by Löwdin's method, and our own script averages over energy, so counts and shares are approximate.", "A shell's centre is the mean energy of the middle 80% of its filled states, over all its element's atoms, and its marks are the means around their 10% and 90% points. Its count includes its share of the bonds, so a formally empty shell has one too.", "Energies are from the Fermi level, and states are counted down to −12 eV, or −17 for In 5s and In 5p. A shell may have gaps between its marks, so its centre is a mean and needn't be a level. Weight in a distant band can pull a mark far out, and the centre too.", "Densities of states are of both spins, and are converged to about 5%, except beside narrow peaks and in dips. Those at the Fermi level are averaged over about 0.1 eV, so beside a steep edge they take in its tail.", "These states are calculated without spin–orbit coupling, which would split In 5p."], "caution": "Some of these results are doubtful; see the notes after them.", "structure": {"cell": {"a": 8.308, "c": 5.919}, "sites": [["Mg", "4d", "1/3", "2/3", 0], ["Mg", "6g", 0.3287, 0, 0.25], ["Ag", "6g", 0.6556, 0, 0.25], ["In", "2b", 0, 0, 0]], "relaxed_in": "r²SCAN", "starting_structure": "a calculated one from the Alexandria database"}, "values": {"filled_shells": {"Ag 4d": {"electrons_per_atom": 9.9, "centre_eV": -5.52, "lower_mark_eV": -5.9, "upper_mark_eV": -5.0}, "In 5s": {"electrons_per_atom": 1.4, "centre_eV": -5.81, "lower_mark_eV": -8.8, "upper_mark_eV": -1.3}, "In 5p": {"electrons_per_atom": 3.1, "centre_eV": -3.35, "lower_mark_eV": -6.9, "upper_mark_eV": -0.8}}, "states_at_the_fermi_level_per_eV_per_atom": 0.27, "mean_states_per_eV_per_atom_in_ranges_from_the_fermi_level": {"−1.5 to 0 eV": 0.29, "−0.3 to 0 eV": 0.25, "0 to 0.3 eV": 0.31, "0 to 1.5 eV": 0.32}, "shares_at_the_fermi_level_percent": {"In 5p": 13, "In 5s": 5, "Ag 4d": 3, "the rest": 80}, "states_at_the_fermi_level_per_eV_per_atom_of_its_element": {"Ag 4d": 0.023, "In 5s": 0.11, "In 5p": 0.31}}, "ground_state": {"method": "r²SCAN", "program": "our DFT code", "energy_above_hull_meV_per_atom": 64, "magnetic_order": "none"}, "notes_on_the_results": {"notes": ["Within 1.5 eV of the Fermi level the density of states, per eV and atom and averaged over about 0.1 eV, is highest (0.38) at −1.30 eV. Within 1.5 eV of the Fermi level it is lowest (0.23) at −0.10 eV.", "The rest of the states lies in shells that aren't named, such as most elements' outer s, or in no orbital, as between the atoms. At the Fermi level it is so large that the named shells are a poor description. Most metals' empty p shells aren't projected on, so their neighbours' counts and shares take in part of that weight."]}, "run_times": {"this_property": ["Our DFT code, r²SCAN single point with density of states (18 atoms, 150 k-points, 891-point k-mesh for the density of states): 27 s on 16 vCPUs (Intel Xeon)."]}}